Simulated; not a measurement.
{"formula": "Mg4CdSe5", "space_group": "P3m1", "property": "point defect", "of": {"defect": "Se vacancy", "site": ["Se", "1a", 0, 0, 0.7212]}, "method": {"name": "DD-RSH-CAM supercell at one k-point, with the atoms held where r²SCAN+rVV10 left them after a search in PBEsol, and corrected for its size", "program": "VASP 6.6.1, with our DFT code for the band gap and the permittivities, and pydefect 0.10.1 for the correction", "known_error": "Seven anion vacancies' levels were 0.2 eV from measured ones on average."}, "notes": ["The exact exchange is cut off at 8.0 Å, the radius of a sphere of the supercell's volume, but the nearest images lie only 8.5 Å apart. A bond's or an ion's electrons spread over an Å or two, so they partly exchange with their own copies, which lowers the valence band, and can put a level in DD-RSH-CAM too high in the gap by perhaps 0.2 eV.", "The remaining notes are on the crystal's structure and ground state.", "The gap in r²SCAN+rVV10 is typically 20 to 30% too narrow, by our tests."], "caution": "Some of these results are doubtful; see the notes after them.", "structure": {"cell": {"a": 4.232, "c": 34.205}, "sites": [["Mg", "1a", 0, 0, 0], ["Mg", "1a", 0, 0, 0.1974], ["Mg", "1a", 0, 0, 0.395], ["Mg", "1a", 0, 0, 0.5926], ["Mg", "1a", 0, 0, 0.7964], ["Mg", "1b", "1/3", "2/3", 0.0986], ["Mg", "1b", "1/3", "2/3", 0.2962], ["Mg", "1b", "1/3", "2/3", 0.4938], ["Cd", "1b", "1/3", "2/3", 0.6932], ["Cd", "1b", "1/3", "2/3", 0.8968], ["Se", "1a", 0, 0, 0.1222], ["Se", "1a", 0, 0, 0.3198], ["Se", "1a", 0, 0, 0.5174], ["Se", "1a", 0, 0, 0.7212], ["Se", "1a", 0, 0, 0.9248], ["Se", "1b", "1/3", "2/3", 0.0234], ["Se", "1b", "1/3", "2/3", 0.221], ["Se", "1b", "1/3", "2/3", 0.4186], ["Se", "1b", "1/3", "2/3", 0.6158], ["Se", "1b", "1/3", "2/3", 0.8194]], "relaxed_in": "r²SCAN+rVV10", "starting_structure": "a calculated one from the Alexandria database"}, "values": {}, "ground_state": {"method": "r²SCAN+rVV10", "program": "our DFT code", "energy_above_hull_meV_per_atom": 17, "magnetic_order": "none"}, "notes_on_the_results": {"notes": ["Charges from +2 to −2 were calculated, in a supercell of 80 atoms whose images lie 8.5 Å apart. There, at one mean-value k-point, away from Γ, VASP relaxed 16 defect structures with PBEsol, and then, with r²SCAN+rVV10, the best at each charge that the defect held. A relaxation stops, often at its first step in the second functional, once it is predicted to gain under 4 meV more in the first or 8 meV in the second, and that gain is counted. One that runs out of steps may have up to 50 meV left. The size correction (after Kumagai and Oba) uses a static permittivity taken as 7.0 to 7.5 by axis. In our DFT code's perturbation theory with r²SCAN a polar vibration is too near zero in frequency to fix the permittivity, and that vibration is taken as real and very soft. Of three sites it is on the one that is lowest at a charge of +2, by 0.63 and 0.82 eV in PBEsol. Its other charges were started only there, and on another site its levels may differ. Of the ten sites that Se has, only three were calculated.", "VASP then ran DD-RSH-CAM on five of the defect's structures and on the perfect cell, with the atoms held. Those are the states that were stable in r²SCAN or might become so, and the hybrid hasn't tested any other charge. The valence-band top is the perfect cell's highest level, moved by r²SCAN's step from its k-point to the true top, and the gap of 3.5 eV is DD-RSH-CAM's by our DFT code. DD-RSH-CAM's share of exact exchange falls from 100% at short range to 22% at long range, which is the inverse of the crystal's electronic permittivity, and is half way between at 0.4 Å.", "Its levels in DD-RSH-CAM aren't settled, since the exact exchange reaches too far for a supercell of this shape.", "Counting from the valence-band top, the study from r²SCAN+rVV10's energies, in HSE06's gap of 2.6 eV, has (+2/0) at 1.11 eV; (0/−1) at 2.41 eV; (−1/−2) at 2.61 eV. That puts (+2/0) 1.51 eV, (0/−1) 0.20 eV and (−1/−2) 0.01 eV below HSE06's conduction-band bottom.", "These further numbers aren't settled. By DD-RSH-CAM's own states, at +2, +1, 0, −1 and −2, (+2/0) lies 1.40 eV below the conduction-band bottom."]}, "run_times": {"this_property": ["Our DFT code, r²SCAN DFPT permittivity and Born charges with their ground state (20 atoms, 49 k-points, further k-points of its own for the field's response): 2.6 min on 16 vCPUs (AMD EPYC).", "Our DFT code, RPA@r²SCAN dielectric matrix at one q-point with its ground state (20 atoms, 4 k-points, 2,213 empty bands, 100 eV screening cutoff): 88 s on 16 vCPUs (AMD EPYC).", "Our DFT code, DD-RSH-CAM single point (20 atoms, 36 k-points): 3.9 min on 16 vCPUs (AMD EPYC).", "Our DFT code, r²SCAN single point (20 atoms, 36 k-points): 20 s on 4 vCPUs (AMD EPYC).", "Our DFT code, r²SCAN single point (20 atoms, 144 k-points): 17 s on 16 vCPUs (AMD EPYC).", "Our DFT code, r²SCAN single point with band energies (20 atoms, 36 k-points, bands at 26 k-points): 16 s on 16 vCPUs (AMD EPYC).", "Our DFT code, r²SCAN single point with band energies, 2 runs (20 atoms): 25 s (36 k-points, bands at 6 k-points) and 30 s (49 k-points, bands at 4 k-points) on 4 vCPUs (AMD EPYC).", "Our DFT code, HSE06 single point (20 atoms, 36 k-points): 2.2 min on 16 vCPUs (AMD EPYC).", "Our DFT code, r²SCAN DFPT Γ-point phonons, permittivity and Born charges with their ground state (20 atoms, 49 k-points, further k-points of its own for the field's response): 6.4 min on 16 vCPUs (AMD EPYC).", "pydefect, finite-size charge corrections, 20 runs: 2 to 4 s each on 4 vCPUs, summing to 48 s.", "Its runs, timed or not, include those on the perfect crystal, and the semilocal search for the defect's structures."]}}